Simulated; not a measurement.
{"formula": "MgMoF6", "space_group": "R-3", "property": "lattice thermal conductivity", "of": {"temperature_K": 300}, "method": {"name": "the phonons' Boltzmann equation with three-phonon, four-phonon and isotope scattering but none by spins, and wave-like tunnelling between branches, on forces from r²SCAN+U", "program": "The DFT code, phono3py 4.13 and FourPhonon 1.3, with our own scripts for the force constants", "known_error": "Our test against measurement left out runs that failed such a check."}, "notes": ["The crystal is taken as perfectly ordered, and any mixing of its elements on one kind of site, as in a solid solution, would usually lower the conductivity, and greatly if their masses differ widely.", "The forces are those of the ferromagnetic state that was calculated, at 0 K. Heat that the spins carry is left out, and so is their scattering of phonons. That scattering would lower the lattice's part, above all where the spins are disordered. In our test at 300 K, MnF₂, MnO and MnTe, and NiO and Fe₂O₃ with a U, came out at 0.7 to 1.4 times their measured conductivities, but Cr₂O₃ at 3.4 times.", "Wavevectors q are in the reciprocal axes of the conventional cell.", "The remaining notes are on the crystal's structure and ground state.", "The gap in r²SCAN+U may be too narrow, but a U on Mo or W can also open a gap in a crystal that is really a metal.", "r²SCAN+U can choose the wrong magnetic order, or give one to a crystal that really has none."], "caution": "Some of these results are doubtful; see the notes after them.", "structure": {"cell": {"a": 5.136, "c": 13.934}, "sites": [["Mg", "3a", 0, 0, 0], ["Mo", "3b", 0, 0, 0.5], ["F", "18f", 0.0039, 0.3882, 0.2507]], "relaxed_in": "r²SCAN+U (U = 2.7 eV on Mo)", "starting_structure": "a calculated one from the Materials Project"}, "values": {"conductivity_W_per_m_K": null}, "ground_state": {"method": "r²SCAN+U", "program": "dft", "energy_above_hull_meV_per_atom": 0, "magnetic_order": "ferromagnetic", "kind_of_order_is_decided_in_this_method": false}, "notes_on_the_results": {"notes": ["Those differ slightly, which adds to the error of any difference between the runs, and can by itself fail a check.", "The conductivity isn't settled, since the fitted force constants miss the cubic forces by 35.2%, where the limit is 25%. That is a failure of the fit, which in a magnet or a metal can come of the electrons changing their state as the atoms move.", "The solution itself came to 4.44 W/(m K), as a mean over directions. That and the figures below may be far off, and count as no values. The force constants were fitted to the forces in 170 randomly displaced supercells, with Born charges found by perturbation theory with PBEsol+U, on the crystal as relaxed in that, with a U of 4.38 eV on Mo.", "By direction, the solution came to 3.93 W/(m K) in the plane of a and b, and 5.46 along c.", "The heat capacity is 2.59 MJ/(m³ K). In displacements as large as classical thermal motion's, the cubic forces are 21% of the harmonic ones. The strongest bonds set that figure, which says little of a loosely held atom. Over all the modes, most of which carry little heat, the phonons' widths are on average 3.9% of their frequencies. Four-phonon collisions make 12% of the scattering of those that carry the heat.", "Half of the heat is carried by phonons below 72 cm⁻¹, and nine tenths below 204, in a spectrum that reaches 684 and whose widest gap runs from 302 to 353. Half is carried by free paths of over 11 nm, in modes that hold 3.0% of the heat capacity. Half is carried by phonons that are faster than 2.9 km/s, and half by those that live longer than 3.8 ps. These medians follow whichever modes still carry the heat, so more scattering can raise them.", "By frequency, in steps of 50 cm⁻¹ from zero, the shares of the heat are 29, 46, 10, 4, 4 and 2%, with 4% above 300. By branch, counted from the lowest at each wavevector, the first 6 carry 34, 29, 18, 1, 2 and 2%, and the other 18 together 13%.", "These are the 8 modes with the largest shares of the heat on this mesh of 1,089 wavevectors, each with its number of equivalent wavevectors, its frequency, speed and lifetime, and their joint share: branch 1 at q = (1/11, 0, 0), ×6, 19 cm⁻¹, 3.5 km/s, 31 ps, 3.4%; branch 3 at q = (1/11, 0, 0), ×6, 30 cm⁻¹, 4.9 km/s, 12 ps, 2.5%; branch 2 at q = (1/11, 0, 0), ×6, 20 cm⁻¹, 3.5 km/s, 22 ps, 2.4%; branch 3 at q = (0, 0, 1/3), ×2, 38 cm⁻¹, 4.7 km/s, 23 ps, 2.0%; branch 3 at q = (1/11, 0, 1/3), ×6, 47 cm⁻¹, 4.3 km/s, 8.6 ps, 1.4%; branch 2 at q = (0, 1/11, 1/3), ×6, 27 cm⁻¹, 3.3 km/s, 14 ps, 1.4%; branch 2 at q = (1/11, 1/11, 1/3), ×6, 41 cm⁻¹, 4.1 km/s, 8.6 ps, 1.0%; branch 3 at q = (0, 1/11, 1/3), ×6, 54 cm⁻¹, 4.7 km/s, 4.8 ps, 0.9%. The modes nearest Γ also stand for the longer waves that the mesh misses, so their shares, and those of the lowest frequencies, depend on the mesh.", "It would be 13% higher without four-phonon scattering, the same with one isotope of each element, and 1% lower by relaxation times, which treat every collision as resisting the flow. Tunnelling between modes gives 10% of it, or 0.47 W/(m K), which is left out of the shares of the heat above. Our own correction for the longest sound waves, which phono3py's mesh samples poorly, gives 7% of the conductivity. In grains of 100 nm, whose walls scatter every phonon, it is 3.82 W/(m K), or 86% as much. That includes 0.47 W/(m K) of tunnelling, which was calculated again with the walls' scattering added to the modes' widths. Of the heat in those grains, tunnelling aside, half is carried below 78 cm⁻¹ and nine tenths below 225, and the lowest three branches carry 78%. With tunnelling, the conductivity within such a grain is 3.44 W/(m K) along a, 3.44 along b and 4.59 along c. Tunnelling isn't calculated again for the mean values without four-phonon scattering and with one isotope of each element, but is held at 0.47 W/(m K).", "By the fitted force constants, the lowest optical mode at Γ is 109 cm⁻¹, with 100% of its kinetic energy on F; and the lowest mode of the waves that double the cell, at q = (0, 1/2, 1), is 66 cm⁻¹, with 48% of its kinetic energy on Mo, 41% on F and 11% on Mg. A mode can be low because its atoms are heavy, so these shares needn't show which atom is held most loosely.", "A separate calculation of its harmonic spectrum, by frozen waves, found no imaginary mode at its own wavevectors.", "The remaining notes are on the crystal's structure and ground state.", "The magnetic order is undecided, since the lowest states are too close to rank with confidence."]}, "run_times": {"this_property": ["Drawing of randomly displaced supercells: 2 s on 4 vCPUs (AMD EPYC).", "r²SCAN+U single point, 155 runs (spin-polarised): from 16 s (24 atoms, 24 k-points) to 1.9 min (32 atoms, 18 k-points) on 16 vCPUs, summing to 99 min.", "r²SCAN+U single point, 16 runs (24 atoms, 18 k-points, spin-polarised): 25 s to 1.8 min each on 4 vCPUs (AMD EPYC), summing to 13 min.", "r²SCAN+U single point, 3 runs (40 atoms, spin-polarised): from 7.2 min (12 k-points) to 12 min (16 k-points) on 16 vCPUs (AMD EPYC), summing to 29 min.", "PBEsol+U single point, 5 runs (8 atoms, spin-polarised): from 5 s (4×4×4 k-mesh, light settings) to 7 s (98 k-points) on 4 vCPUs (AMD EPYC), summing to 29 s.", "PBEsol+U search for the lowest filling of the orbitals, 2 runs (8 atoms, 3×3×3 k-mesh, spin-polarised, light settings): 3 to 12 s each on 4 vCPUs (AMD EPYC).", "PBEsol+U relaxation (8 atoms, 98 k-points, spin-polarised, 7 steps): 7 s on 4 vCPUs (AMD EPYC).", "PBEsol+U single point with band energies, 2 runs (8 atoms, 7×7×7 k-mesh, spin-polarised): 12 s (bands at 28 k-points) and 17 s (bands at 91 k-points) on 4 vCPUs (AMD EPYC).", "PBEsol+U DFPT permittivity and Born charges with their ground state (8 atoms, 5×5×5 k-mesh, further k-points of its own for the field's response, spin-polarised): 15 s on 16 vCPUs (AMD EPYC).", "phono3py and FourPhonon, phonon Boltzmann transport with three-phonon scattering and randomly sampled four-phonon processes, after a fit of force constants to given forces (8 atoms, 1,089 three-phonon q-points): 4.1 min on 16 vCPUs (AMD EPYC).", "Together these used 36 vCPU-hours."]}}